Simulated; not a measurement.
{"formula": "C7H11NO5", "space_group": "P-1", "property": "band gap under pressure", "method": {"name": "r²SCAN+rVV10, from cells of slightly less and more volume with the shape and atoms relaxed, at 0 K", "program": "dft", "known_error": "In our tests of r²SCAN on nine mostly stiff crystals without moments, the gap's dE/d ln V was on average 1.0 eV from the measured one and its dE/dP 7 meV per GPa, though a soft crystal's error per GPa can be many times that."}, "notes": ["Its molecules, chains or layers are only weakly bound to one another, so the modulus, and any slope per GPa, is rough.", "The remaining notes are on the crystal's structure and ground state.", "In a crystal of molecules, the gap in r²SCAN+rVV10 was typically 35 to 45% narrower than by G₀W₀ in our tests."], "values": {"gap_slope_with_pressure_meV_per_GPa": -102, "gap_slope_with_log_volume_eV": 1.78, "least_direct_gap_slope_with_log_volume_eV": 1.85, "hydrostatic_bulk_modulus_GPa": 17.4}, "structure": {"cell": {"a": 6.58, "b": 6.964, "c": 9.688, "alpha": 73.51, "beta": 80.11, "gamma": 73.94}, "sites": [["C", "2i", 0.0343, 0.2064, 0.0454], ["C", "2i", 0.1975, 0.7381, 0.8883], ["C", "2i", 0.2052, 0.0345, 0.6879], ["C", "2i", 0.2251, 0.1316, 0.541], ["C", "2i", 0.2544, 0.7114, 0.6386], ["C", "2i", 0.2623, 0.011, 0.4414], ["C", "2i", 0.2751, 0.8015, 0.4919], ["H", "2i", 0.1421, 0.5414, 0.1787], ["H", "2i", 0.174, 0.1193, 0.7702], ["H", "2i", 0.225, 0.3889, 0.3958], ["H", "2i", 0.2539, 0.5716, 0.908], ["H", "2i", 0.2647, 0.5487, 0.6838], ["H", "2i", 0.295, 0.7944, 0.9413], ["H", "2i", 0.2779, 0.0816, 0.3262], ["H", "2i", 0.3034, 0.706, 0.4167], ["H", "2i", 0.3618, 0.5642, 0.2038], ["H", "2i", 0.3519, 0.2503, 0.8795], ["H", "2i", 0.4074, 0.8813, 0.1316], ["O", "2i", 0.0708, 0.3118, 0.9181], ["O", "2i", 0.164, 0.0642, 0.1173], ["O", "2i", 0.2079, 0.3333, 0.5052], ["O", "2i", 0.269, 0.4671, 0.2303], ["O", "2i", 0.5038, 0.7475, 0.1668], ["N", "2i", 0.2229, 0.8301, 0.7324]], "relaxed_in": "r²SCAN+rVV10", "starting_structure": "a measured one from the Crystallography Open Database"}, "ground_state": {"method": "r²SCAN+rVV10", "program": "dft", "energy_above_hull_meV_per_atom": 162, "band_gap_eV": 2.93, "magnetic_order": "none"}, "notes_on_the_results": {"notes": ["With 2% less and more volume (steps of 0.02 in ln V), and the shape and atoms relaxed, the pressure changes by +0.38 and −0.32 GPa, which is a bulk modulus of 17.4 GPa. Each 1% of volume changes a by 0.43%, b by 0.38% and c by 0.35%, and the angles too.", "The r²SCAN+rVV10 gap changes by −39 meV when squeezed and by +32 meV when stretched, so dE/d ln V is 1.78 eV and dE/dP is −102.1 meV per GPa.", "The least direct gap changes by −38 meV when squeezed and by +36 meV when stretched, so its dE/d ln V is 1.85 eV and its dE/dP is −106.5 meV per GPa.", "The remaining notes are on the crystal's structure and ground state.", "Its volume ends 6% smaller than in the measured structure from which it began. The calculation leaves out thermal and zero-point expansion."]}, "run_times": {"this_property": ["r²SCAN+rVV10 relaxation in a fixed cell, 11 runs (48 atoms, 112 k-points): from 17 s (4 steps) to 2.0 min (8 steps) on 16 vCPUs, summing to 11 min.", "r²SCAN+rVV10 single point with band energies, 3 runs (48 atoms): from 14 s (32 k-points, bands at 76 k-points) to 23 s (24 k-points, bands at 45 k-points) on 16 vCPUs (Intel Xeon), summing to 54 s.", "Together these used 3.1 vCPU-hours."]}}